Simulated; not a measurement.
{"material": "amorphous B₀.₉Y₀.₁O₀.₉₁N₀.₃₉ on GaN", "family": "amorphous insulators on GaN and silicon carbide", "design": {"channel": "GaN", "host": "B", "guest": "Y", "share": 0.1, "nitrogen": 0.3}, "what": "one periodic stack of amorphous B₀.₉Y₀.₁O₀.₉₁N₀.₃₉ and GaN(0001), with two interfaces", "formula": "Ga120Y6B54H18N146O60", "method": "Quenched from the melt with the learned potential PET-MAD, and partly relaxed in r²SCAN with the channel's inner planes held. The barriers use this stack's line-up, HSE06 edges for the channel, and dielectric-dependent PBE0 edges for the vibrating glass. The channel is two mirrored halves, whose backs are capped with hydrogen and face each other across a gap.", "check_against_measurements": {"summary": "Barriers for holes were compared with 18 photoemission values from three groups, mostly of simple oxides on GaN. A change of insulator within one group's values was 0.63 eV off, against 1.03 eV for predicting no change, but among the metal oxides alone it was hardly better than predicting no change. Barriers for electrons failed the same check (1.6 eV off, no better than no change), and oxynitrides, the interface's own dipole and the other properties are unchecked.", "properties": {"barrier for holes": {"bar": "missed, with an error in a change of 0.63 eV, where 0.5 was allowed and predicting no change gives 1.03", "least_change_taken_as_resolved": "0.65 eV"}}, "failed": {"barrier for electrons": "an error in a change of 1.63 eV, against a bar of 0.50 and 1.60 for predicting no change"}}, "known_limit": "Against 12 measured cases on GaN and SiC, ten of this method's conduction edges were within about 0.8 eV, as often high as low. MgO's was about 3 eV too low, and that of an oxide of Al and Ti 1.5 eV too high. So a change in the barrier for electrons between insulators was no better than predicting none.", "caveats": ["By our own rule, a cell is partly crystallised if its cations' strongest Bragg peak is over half a perfect crystal's. Glassy ones have 0.15 to 0.4 of it, and some lie between.", "The hybrid's gaps of these glasses can miss those of real films by about 2 eV either way. Silica's is 9.9 eV against a measured 8.9 (Afanas'ev and Stesmans, 2000), and MgO's barriers on GaN are 2.3 eV for holes and 0.1 for electrons, against a measured 1.2 and 2.8 (Supardan and colleagues, 2019)."], "quench_ps": 13.8, "partly_crystallised": false, "strongest_bragg_peak_of_the_cations": 0.134, "barriers_ev": {"electrons": 3.835, "holes": 0.07}, "r2scan_gap_at_one_k_point_ev": 0.629, "largest_force_left_ev_angstrom": 0.628, "structure_from_learned_potential": {"lattice_angstrom": [[9.567, 5.524, 0.0], [-9.567, 5.524, 0.0], [0.0, 0.0, 46.667]], "sites_fractional": [["Ga", 0.9965, 0.4954, 0.5996], ["Ga", 0.1675, 0.8323, 0.5977], ["Ga", 0.0055, 0.0162, 0.6031], ["Ga", 0.1749, 0.3349, 0.5984], ["Ga", 0.3286, 0.6686, 0.5991], ["Ga", 0.3237, 0.1542, 0.6012], ["Ga", 0.4993, 0.4987, 0.6013], ["Ga", 0.6662, 0.8224, 0.6015], ["Ga", 0.507, 0.008, 0.5994], ["Ga", 0.6721, 0.326, 0.6018], ["Ga", 0.8321, 0.6656, 0.6001], ["Ga", 0.852, 0.1565, 0.6013], ["N", 0.1598, 0.6627, 0.586], ["N", 0.336, 0.9969, 0.5857], ["N", 0.17, 0.1696, 0.5851], ["N", 0.3373, 0.5049, 0.5873], ["N", 0.5021, 0.8349, 0.5889], ["N", 0.4997, 0.3273, 0.5914], ["N", 0.6627, 0.6572, 0.586], ["N", 0.8274, 0.9849, 0.5859], ["N", 0.6839, 0.1675, 0.5874], ["N", 0.8302, 0.4973, 0.5874], ["N", 0.0016, 0.8402, 0.5895], ["N", 0.0054, 0.3326, 0.5872], ["Ga", 0.1655, 0.6659, 0.5444], ["Ga", 0.3339, 0.0001, 0.5446], ["Ga", 0.1663, 0.1661, 0.5445], ["Ga", 0.334, 0.5005, 0.545], ["Ga", 0.5015, 0.8343, 0.5459], ["Ga", 0.5, 0.3325, 0.5465], ["Ga", 0.666, 0.6658, 0.5449], ["Ga", 0.8325, 0.998, 0.5451], ["Ga", 0.6699, 0.1671, 0.5455], ["Ga", 0.8326, 0.4997, 0.5454], ["Ga", 0.9997, 0.8354, 0.5462], ["Ga", 0.0001, 0.3326, 0.5452], ["N", 0.0, 0.5, 0.5319], ["N", 0.1667, 0.8333, 0.5319], ["N", 0.0, 0.0, 0.5319], ["N", 0.1667, 0.3333, 0.5319], ["N", 0.3333, 0.6667, 0.5319], ["N", 0.3333, 0.1667, 0.5319], ["N", 0.5, 0.5, 0.5319], ["N", 0.6667, 0.8333, 0.5319], ["N", 0.5, 0.0, 0.5319], ["N", 0.6667, 0.3333, 0.5319], ["N", 0.8333, 0.6667, 0.5319], ["N", 0.8333, 0.1667, 0.5319], ["Ga", 0.0, 0.5, 0.4899], ["Ga", 0.1667, 0.8333, 0.4899], ["Ga", 0.0, 0.0, 0.4899], ["Ga", 0.1667, 0.3333, 0.4899], ["Ga", 0.3333, 0.6667, 0.4899], ["Ga", 0.3333, 0.1667, 0.4899], ["Ga", 0.5, 0.5, 0.4899], ["Ga", 0.6667, 0.8333, 0.4899], ["Ga", 0.5, 0.0, 0.4899], ["Ga", 0.6667, 0.3333, 0.4899], ["Ga", 0.8333, 0.6667, 0.4899], ["Ga", 0.8333, 0.1667, 0.4899], ["N", 0.1667, 0.6667, 0.4762], ["N", 0.3333, 1.0, 0.4762], ["N", 0.1667, 0.1667, 0.4762], ["N", 0.3333, 0.5, 0.4762], ["N", 0.5, 0.8333, 0.4762], ["N", 0.5, 0.3333, 0.4762], ["N", 0.6667, 0.6667, 0.4762], ["N", 0.8333, 1.0, 0.4762], ["N", 0.6667, 0.1667, 0.4762], ["N", 0.8333, 0.5, 0.4762], ["N", 0.0, 0.8333, 0.4762], ["N", 1.0, 0.3333, 0.4762], ["Ga", 0.1667, 0.6667, 0.4343], ["Ga", 0.3333, 1.0, 0.4343], ["Ga", 0.1667, 0.1667, 0.4343], ["Ga", 0.3333, 0.5, 0.4343], ["Ga", 0.5, 0.8333, 0.4343], ["Ga", 0.5, 0.3333, 0.4343], ["Ga", 0.6667, 0.6667, 0.4343], ["Ga", 0.8333, 1.0, 0.4343], ["Ga", 0.6667, 0.1667, 0.4343], ["Ga", 0.8333, 0.5, 0.4343], ["Ga", 0.0, 0.8333, 0.4343], ["Ga", 1.0, 0.3333, 0.4343], ["N", 0.0, 0.5, 0.4206], ["N", 0.1667, 0.8333, 0.4206], ["N", 0.0, 0.0, 0.4206], ["N", 0.1667, 0.3333, 0.4206], ["N", 0.3333, 0.6667, 0.4206], ["N", 0.3333, 0.1667, 0.4206], ["N", 0.5, 0.5, 0.4206], ["N", 0.6667, 0.8333, 0.4206], ["N", 0.5, 0.0, 0.4206], ["N", 0.6667, 0.3333, 0.4206], ["N", 0.8333, 0.6667, 0.4206], ["N", 0.8333, 0.1667, 0.4206], ["Ga", 0.0, 0.5, 0.3786], ["Ga", 0.1667, 0.8333, 0.3786], ["Ga", 0.0, 0.0, 0.3786], ["Ga", 0.1667, 0.3333, 0.3786], ["Ga", 0.3333, 0.6667, 0.3786], ["Ga", 0.3333, 0.1667, 0.3786], ["Ga", 0.5, 0.5, 0.3786], ["Ga", 0.6667, 0.8333, 0.3786], ["Ga", 0.5, 0.0, 0.3786], ["Ga", 0.6667, 0.3333, 0.3786], ["Ga", 0.8333, 0.6667, 0.3786], ["Ga", 0.8333, 0.1667, 0.3786], ["N", 0.1667, 0.6667, 0.3649], ["N", 0.3333, 1.0, 0.3649], ["N", 0.1667, 0.1667, 0.3649], ["N", 0.3333, 0.5, 0.3649], ["N", 0.5, 0.8333, 0.3649], ["N", 0.5, 0.3333, 0.3649], ["N", 0.6667, 0.6667, 0.3649], ["N", 0.8333, 1.0, 0.3649], ["N", 0.6667, 0.1667, 0.3649], ["N", 0.8333, 0.5, 0.3649], ["N", 0.0, 0.8333, 0.3649], ["N", 1.0, 0.3333, 0.3649], ["H", 0.3333, 1.0, 0.343], ["H", 0.1667, 0.1667, 0.343], ["H", 0.3333, 0.5, 0.343], ["H", 0.5, 0.8333, 0.343], ["H", 0.6667, 0.6667, 0.343], ["H", 0.6667, 0.1667, 0.343], ["H", 0.8333, 0.5, 0.343], ["H", 0.0, 0.8333, 0.343], ["H", 1.0, 0.3333, 0.343], ["Ga", 0.9902, 0.4891, 0.0015], ["Ga", 0.1762, 0.8372, 0.0013], ["Ga", 0.0093, 0.0046, 1.0], ["Ga", 0.1703, 0.3403, 0.0012], ["Ga", 0.3346, 0.6713, 0.0061], ["Ga", 0.3282, 0.1623, 0.0026], ["Ga", 0.5043, 0.5022, 0.0055], ["Ga", 0.6693, 0.8389, 0.998], ["Ga", 0.499, 0.0198, 0.9974], ["Ga", 0.6571, 0.312, 0.9981], ["Ga", 0.838, 0.6626, 0.9968], ["Ga", 0.8386, 0.1676, 0.0012], ["N", 0.1604, 0.6591, 0.0133], ["N", 0.3344, 0.0026, 0.0165], ["N", 0.1679, 0.1736, 0.015], ["N", 0.3403, 0.5066, 0.0152], ["N", 0.5008, 0.8429, 0.0113], ["N", 0.5013, 0.3335, 0.0134], ["N", 0.6727, 0.671, 0.0115], ["N", 0.8384, 0.9992, 0.0127], ["N", 0.6724, 0.1623, 0.0155], ["N", 0.8228, 0.4896, 0.0131], ["N", 0.0038, 0.8323, 0.0122], ["N", 0.004, 0.3339, 0.0151], ["Ga", 0.1642, 0.6655, 0.0564], ["Ga", 0.3343, 0.0002, 0.057], ["Ga", 0.1664, 0.1671, 0.0563], ["Ga", 0.3332, 0.4995, 0.0575], ["Ga", 0.5025, 0.8376, 0.0552], ["Ga", 0.5011, 0.3322, 0.0562], ["Ga", 0.6697, 0.6691, 0.0554], ["Ga", 0.8345, 0.0005, 0.0552], ["Ga", 0.6674, 0.1664, 0.0562], ["Ga", 0.8307, 0.498, 0.0551], ["Ga", 0.0003, 0.8333, 0.055], ["Ga", 0.0, 0.3331, 0.0564], ["N", 0.0, 0.5, 0.0694], ["N", 0.1667, 0.8333, 0.0694], ["N", 0.0, 0.0, 0.0694], ["N", 0.1667, 0.3333, 0.0694], ["N", 0.3333, 0.6667, 0.0694], ["N", 0.3333, 0.1667, 0.0694], ["N", 0.5, 0.5, 0.0694], ["N", 0.6667, 0.8333, 0.0694], ["N", 0.5, 0.0, 0.0694], ["N", 0.6667, 0.3333, 0.0694], ["N", 0.8333, 0.6667, 0.0694], ["N", 0.8333, 0.1667, 0.0694], ["Ga", 0.0, 0.5, 0.1113], ["Ga", 0.1667, 0.8333, 0.1113], ["Ga", 0.0, 0.0, 0.1113], ["Ga", 0.1667, 0.3333, 0.1113], ["Ga", 0.3333, 0.6667, 0.1113], ["Ga", 0.3333, 0.1667, 0.1113], ["Ga", 0.5, 0.5, 0.1113], ["Ga", 0.6667, 0.8333, 0.1113], ["Ga", 0.5, 0.0, 0.1113], ["Ga", 0.6667, 0.3333, 0.1113], ["Ga", 0.8333, 0.6667, 0.1113], ["Ga", 0.8333, 0.1667, 0.1113], ["N", 0.1667, 0.6667, 0.125], ["N", 0.3333, 1.0, 0.125], ["N", 0.1667, 0.1667, 0.125], ["N", 0.3333, 0.5, 0.125], ["N", 0.5, 0.8333, 0.125], ["N", 0.5, 0.3333, 0.125], ["N", 0.6667, 0.6667, 0.125], ["N", 0.8333, 1.0, 0.125], ["N", 0.6667, 0.1667, 0.125], ["N", 0.8333, 0.5, 0.125], ["N", 0.0, 0.8333, 0.125], ["N", 1.0, 0.3333, 0.125], ["Ga", 0.1667, 0.6667, 0.167], ["Ga", 0.3333, 1.0, 0.167], ["Ga", 0.1667, 0.1667, 0.167], ["Ga", 0.3333, 0.5, 0.167], ["Ga", 0.5, 0.8333, 0.167], ["Ga", 0.5, 0.3333, 0.167], ["Ga", 0.6667, 0.6667, 0.167], ["Ga", 0.8333, 1.0, 0.167], ["Ga", 0.6667, 0.1667, 0.167], ["Ga", 0.8333, 0.5, 0.167], ["Ga", 0.0, 0.8333, 0.167], ["Ga", 1.0, 0.3333, 0.167], ["N", 0.0, 0.5, 0.1807], ["N", 0.1667, 0.8333, 0.1807], ["N", 0.0, 0.0, 0.1807], ["N", 0.1667, 0.3333, 0.1807], ["N", 0.3333, 0.6667, 0.1807], ["N", 0.3333, 0.1667, 0.1807], ["N", 0.5, 0.5, 0.1807], ["N", 0.6667, 0.8333, 0.1807], ["N", 0.5, 0.0, 0.1807], ["N", 0.6667, 0.3333, 0.1807], ["N", 0.8333, 0.6667, 0.1807], ["N", 0.8333, 0.1667, 0.1807], ["Ga", 0.0, 0.5, 0.2226], ["Ga", 0.1667, 0.8333, 0.2226], ["Ga", 0.0, 0.0, 0.2226], ["Ga", 0.1667, 0.3333, 0.2226], ["Ga", 0.3333, 0.6667, 0.2226], ["Ga", 0.3333, 0.1667, 0.2226], ["Ga", 0.5, 0.5, 0.2226], ["Ga", 0.6667, 0.8333, 0.2226], ["Ga", 0.5, 0.0, 0.2226], ["Ga", 0.6667, 0.3333, 0.2226], ["Ga", 0.8333, 0.6667, 0.2226], ["Ga", 0.8333, 0.1667, 0.2226], ["N", 0.1667, 0.6667, 0.2363], ["N", 0.3333, 1.0, 0.2363], ["N", 0.1667, 0.1667, 0.2363], ["N", 0.3333, 0.5, 0.2363], ["N", 0.5, 0.8333, 0.2363], ["N", 0.5, 0.3333, 0.2363], ["N", 0.6667, 0.6667, 0.2363], ["N", 0.8333, 1.0, 0.2363], ["N", 0.6667, 0.1667, 0.2363], ["N", 0.8333, 0.5, 0.2363], ["N", 0.0, 0.8333, 0.2363], ["N", 1.0, 0.3333, 0.2363], ["H", 0.3333, 1.0, 0.2582], ["H", 0.1667, 0.1667, 0.2582], ["H", 0.3333, 0.5, 0.2582], ["H", 0.5, 0.8333, 0.2582], ["H", 0.6667, 0.6667, 0.2582], ["H", 0.6667, 0.1667, 0.2582], ["H", 0.8333, 0.5, 0.2582], ["H", 0.0, 0.8333, 0.2582], ["H", 1.0, 0.3333, 0.2582], ["O", 0.8204, 0.3844, 0.8751], ["O", 0.2804, 0.8565, 0.9681], ["N", 0.4094, 0.9804, 0.7228], ["B", 0.1684, 0.2388, 0.8431], ["B", 0.7718, 0.7378, 0.6535], ["O", 0.5883, 0.0108, 0.8333], ["B", 0.3629, 0.9619, 0.6935], ["N", 0.1938, 0.7718, 0.7753], ["O", 0.6887, 0.5212, 0.7828], ["B", 0.3401, 0.3953, 0.6604], ["O", 0.068, 0.0938, 0.7466], ["O", 0.0247, 0.2473, 0.677], ["O", 0.9239, 0.3226, 0.7614], ["N", 0.7501, 0.3331, 0.7426], ["O", 0.8593, 0.0363, 0.7206], ["O", 0.3099, 0.4334, 0.6861], ["O", 0.5344, 0.173, 0.8893], ["B", 0.2409, 0.9708, 0.6509], ["B", 0.7531, 0.3637, 0.85], ["B", 0.1682, 0.438, 0.8659], ["B", 0.3822, 0.4608, 0.8463], ["B", 0.4612, 0.7992, 0.6875], ["O", 0.7052, 0.4536, 0.8417], ["O", 0.0487, 0.9681, 0.8983], ["O", 0.3147, 0.3187, 0.8411], ["O", 0.8593, 0.0162, 0.7716], ["B", 0.3128, 0.1546, 0.6621], ["O", 0.8561, 0.2009, 0.9625], ["B", 0.5972, 0.4592, 0.8546], ["B", 0.536, 0.8802, 0.817], ["B", 0.8958, 0.4285, 0.7527], ["B", 0.1255, 0.9205, 0.8837], ["O", 0.9405, 0.4501, 0.9612], ["B", 0.7119, 0.6254, 0.7977], ["N", 0.5488, 0.1662, 0.9657], ["B", 0.3819, 0.6827, 0.8511], ["B", 0.9577, 0.9899, 0.9405], ["Y", 0.9377, 0.8748, 0.8319], ["Y", 0.4551, 0.3659, 0.7849], ["B", 0.8704, 0.3861, 0.6549], ["B", 0.1124, 0.8336, 0.7845], ["O", 0.2141, 0.8422, 0.6397], ["Y", 0.1432, 0.6879, 0.8904], ["B", 0.4585, 0.2118, 0.952], ["B", 0.5285, 0.4508, 0.9326], ["B", 0.1214, 0.6233, 0.7696], ["O", 0.2009, 0.3284, 0.64], ["B", 0.9272, 0.0496, 0.7448], ["O", 0.7304, 0.3056, 0.6435], ["O", 0.6379, 0.9504, 0.9171], ["O", 0.5369, 0.8576, 0.7121], ["O", 0.3249, 0.7929, 0.9228], ["B", 0.8415, 0.4092, 0.9034], ["O", 0.1032, 0.2976, 0.8579], ["O", 0.2332, 0.1752, 0.7841], ["B", 0.8785, 0.3141, 0.9479], ["B", 0.4608, 0.8895, 0.7307], ["O", 0.6846, 0.0835, 0.6636], ["O", 0.5473, 0.6869, 0.7566], ["O", 0.1016, 0.6675, 0.9399], ["B", 0.1662, 0.073, 0.8069], ["B", 0.9529, 0.5782, 0.9455], ["O", 0.3906, 0.846, 0.8073], ["O", 0.3013, 0.6828, 0.6375], ["O", 0.4606, 0.5233, 0.6432], ["O", 0.3185, 0.7574, 0.8598], ["N", 0.3119, 0.531, 0.856], ["O", 0.4328, 0.8239, 0.7572], ["N", 0.0593, 0.0475, 0.9597], ["B", 0.2933, 0.7817, 0.6518], ["B", 0.5329, 0.6661, 0.653], ["O", 0.3909, 0.0075, 0.7732], ["O", 0.1025, 0.4868, 0.8821], ["O", 0.7362, 0.2576, 0.8325], ["O", 0.7006, 0.101, 0.7643], ["O", 0.8357, 0.881, 0.8705], ["B", 0.639, 0.1542, 0.6491], ["O", 0.9771, 0.4745, 0.6386], ["O", 0.9748, 0.7738, 0.7745], ["O", 0.3838, 0.2937, 0.6645], ["B", 0.7856, 0.233, 0.7562], ["N", 0.5117, 0.3129, 0.928], ["O", 0.1235, 0.4614, 0.7041], ["N", 0.9608, 0.1159, 0.6335], ["N", 0.8841, 0.6936, 0.7265], ["O", 0.6667, 0.847, 0.9596], ["Y", 0.4951, 0.0171, 0.9211], ["O", 0.8963, 0.3631, 0.6827], ["B", 0.2266, 0.45, 0.7783], ["N", 0.721, 0.7255, 0.8149], ["O", 0.2022, 0.4053, 0.9639], ["B", 0.152, 0.2005, 0.7645], ["B", 0.6032, 0.1426, 0.8286], ["B", 0.8522, 0.7416, 0.7045], ["B", 0.7861, 0.5846, 0.9335], ["B", 0.591, 0.6783, 0.8313], ["N", 0.9812, 0.5703, 0.757], ["O", 0.4781, 0.6975, 0.6756], ["N", 0.8717, 0.5396, 0.9168], ["N", 0.8169, 0.7916, 0.6817], ["O", 0.5419, 0.392, 0.8799], ["N", 0.1553, 0.9392, 0.806], ["N", 0.5142, 0.7509, 0.8352], ["O", 0.2176, 0.2543, 0.9298], ["B", 0.2801, 0.3783, 0.9454], ["B", 0.9394, 0.6775, 0.7516], ["O", 0.8397, 0.3046, 0.92], ["N", 0.6658, 0.774, 0.6412], ["N", 0.5315, 0.5326, 0.8416], ["Y", 0.8148, 0.0005, 0.6767], ["N", 0.4781, 0.2189, 0.7462], ["B", 0.2597, 0.4848, 0.7058], ["B", 0.2374, 0.7719, 0.9447], ["Y", 0.3294, 0.9569, 0.8406], ["N", 0.1042, 0.1049, 0.8302], ["N", 0.2274, 0.0777, 0.6367], ["O", 0.1571, 0.3246, 0.7624], ["N", 0.6209, 0.8865, 0.7904], ["O", 0.5165, 0.0999, 0.6341], ["B", 0.0652, 0.23, 0.6499], ["B", 0.5315, 0.2866, 0.898], ["B", 0.2005, 0.1529, 0.9494], ["O", 0.2595, 0.9574, 0.8898], ["O", 0.8192, 0.6638, 0.6391], ["B", 0.9038, 0.9241, 0.8944], ["O", 0.3425, 0.5704, 0.7271], ["O", 0.0633, 0.8155, 0.863], ["O", 0.463, 0.4528, 0.7431], ["N", 0.365, 0.8432, 0.6781], ["B", 0.6126, 0.2901, 0.7424], ["O", 0.3405, 0.4773, 0.7929], ["B", 0.7078, 0.9081, 0.9333], ["B", 0.0187, 0.3628, 0.6882], ["B", 0.7324, 0.0037, 0.7765], ["O", 0.6555, 0.5691, 0.9294], ["B", 0.4511, 0.5645, 0.7414], ["N", 0.3193, 0.1594, 0.9626], ["B", 0.4193, 0.0695, 0.7475], ["B", 0.5375, 0.79, 0.7688], ["N", 0.87, 0.6405, 0.9585], ["N", 0.8481, 0.9332, 0.9228], ["B", 0.3473, 0.864, 0.78], ["N", 0.3047, 0.0321, 0.6778], ["O", 0.4907, 0.1582, 0.8241], ["O", 0.424, 0.4706, 0.9445], ["O", 0.177, 0.5422, 0.7766]]}, "structure_after_r2scan": {"lattice_angstrom": [[9.567, 5.524, 0.0], [-9.567, 5.524, 0.0], [0.0, 0.0, 46.667]], "sites_fractional": [["Ga", 0.9959, 0.4971, 0.5998], ["Ga", 0.1686, 0.8351, 0.5987], ["Ga", 0.0014, 0.0178, 0.6034], ["Ga", 0.1706, 0.3368, 0.5992], ["Ga", 0.329, 0.6715, 0.6003], ["Ga", 0.323, 0.1585, 0.6016], ["Ga", 0.5005, 0.5012, 0.6019], ["Ga", 0.6666, 0.8268, 0.6021], ["Ga", 0.5065, 0.011, 0.5998], ["Ga", 0.6727, 0.3277, 0.6026], ["Ga", 0.8334, 0.6695, 0.6011], ["Ga", 0.8507, 0.1567, 0.6017], ["N", 0.1605, 0.6653, 0.5864], ["N", 0.3357, 0.0004, 0.586], ["N", 0.168, 0.1713, 0.5853], ["N", 0.3381, 0.5073, 0.5882], ["N", 0.5017, 0.8375, 0.5889], ["N", 0.5002, 0.3302, 0.5915], ["N", 0.6631, 0.6601, 0.5867], ["N", 0.826, 0.9859, 0.5852], ["N", 0.6835, 0.1695, 0.5874], ["N", 0.8296, 0.5003, 0.5877], ["N", 0.0033, 0.8429, 0.5895], ["N", 0.0021, 0.334, 0.5867], ["Ga", 0.1655, 0.6662, 0.5449], ["Ga", 0.3338, 0.0004, 0.5449], ["Ga", 0.1659, 0.1663, 0.5449], ["Ga", 0.3341, 0.5008, 0.5457], ["Ga", 0.5016, 0.8348, 0.5463], ["Ga", 0.5001, 0.3329, 0.5468], ["Ga", 0.6663, 0.6662, 0.5455], ["Ga", 0.8323, 0.9981, 0.5449], ["Ga", 0.6702, 0.1674, 0.5458], ["Ga", 0.8324, 0.5002, 0.5459], ["Ga", 0.0001, 0.836, 0.5465], ["Ga", 0.9995, 0.3327, 0.5454], ["N", 0.0, 0.5, 0.5319], ["N", 0.1667, 0.8333, 0.5319], ["N", 0.0, 0.0, 0.5319], ["N", 0.1667, 0.3333, 0.5319], ["N", 0.3333, 0.6667, 0.5319], ["N", 0.3333, 0.1667, 0.5319], ["N", 0.5, 0.5, 0.5319], ["N", 0.6667, 0.8333, 0.5319], ["N", 0.5, 0.0, 0.5319], ["N", 0.6667, 0.3333, 0.5319], ["N", 0.8333, 0.6667, 0.5319], ["N", 0.8333, 0.1667, 0.5319], ["Ga", 0.0, 0.5, 0.4899], ["Ga", 0.1667, 0.8333, 0.4899], ["Ga", 0.0, 0.0, 0.4899], ["Ga", 0.1667, 0.3333, 0.4899], ["Ga", 0.3333, 0.6667, 0.4899], ["Ga", 0.3333, 0.1667, 0.4899], ["Ga", 0.5, 0.5, 0.4899], ["Ga", 0.6667, 0.8333, 0.4899], ["Ga", 0.5, 0.0, 0.4899], ["Ga", 0.6667, 0.3333, 0.4899], ["Ga", 0.8333, 0.6667, 0.4899], ["Ga", 0.8333, 0.1667, 0.4899], ["N", 0.1667, 0.6667, 0.4762], ["N", 0.3333, 1.0, 0.4762], ["N", 0.1667, 0.1667, 0.4762], ["N", 0.3333, 0.5, 0.4762], ["N", 0.5, 0.8333, 0.4762], ["N", 0.5, 0.3333, 0.4762], ["N", 0.6667, 0.6667, 0.4762], ["N", 0.8333, 1.0, 0.4762], ["N", 0.6667, 0.1667, 0.4762], ["N", 0.8333, 0.5, 0.4762], ["N", 0.0, 0.8333, 0.4762], ["N", 1.0, 0.3333, 0.4762], ["Ga", 0.1667, 0.6667, 0.4343], ["Ga", 0.3333, 1.0, 0.4343], ["Ga", 0.1667, 0.1667, 0.4343], ["Ga", 0.3333, 0.5, 0.4343], ["Ga", 0.5, 0.8333, 0.4343], ["Ga", 0.5, 0.3333, 0.4343], ["Ga", 0.6667, 0.6667, 0.4343], ["Ga", 0.8333, 1.0, 0.4343], ["Ga", 0.6667, 0.1667, 0.4343], ["Ga", 0.8333, 0.5, 0.4343], ["Ga", 0.0, 0.8333, 0.4343], ["Ga", 1.0, 0.3333, 0.4343], ["N", 0.0, 0.5, 0.4206], ["N", 0.1667, 0.8333, 0.4206], ["N", 0.0, 0.0, 0.4206], ["N", 0.1667, 0.3333, 0.4206], ["N", 0.3333, 0.6667, 0.4206], ["N", 0.3333, 0.1667, 0.4206], ["N", 0.5, 0.5, 0.4206], ["N", 0.6667, 0.8333, 0.4206], ["N", 0.5, 0.0, 0.4206], ["N", 0.6667, 0.3333, 0.4206], ["N", 0.8333, 0.6667, 0.4206], ["N", 0.8333, 0.1667, 0.4206], ["Ga", 0.0, 0.5, 0.3786], ["Ga", 0.1667, 0.8333, 0.3786], ["Ga", 0.0, 0.0, 0.3786], ["Ga", 0.1667, 0.3333, 0.3786], ["Ga", 0.3333, 0.6667, 0.3786], ["Ga", 0.3333, 0.1667, 0.3786], ["Ga", 0.5, 0.5, 0.3786], ["Ga", 0.6667, 0.8333, 0.3786], ["Ga", 0.5, 0.0, 0.3786], ["Ga", 0.6667, 0.3333, 0.3786], ["Ga", 0.8333, 0.6667, 0.3786], ["Ga", 0.8333, 0.1667, 0.3786], ["N", 0.1667, 0.6667, 0.3649], ["N", 0.3333, 1.0, 0.3649], ["N", 0.1667, 0.1667, 0.3649], ["N", 0.3333, 0.5, 0.3649], ["N", 0.5, 0.8333, 0.3649], ["N", 0.5, 0.3333, 0.3649], ["N", 0.6667, 0.6667, 0.3649], ["N", 0.8333, 1.0, 0.3649], ["N", 0.6667, 0.1667, 0.3649], ["N", 0.8333, 0.5, 0.3649], ["N", 0.0, 0.8333, 0.3649], ["N", 1.0, 0.3333, 0.3649], ["H", 0.3333, 1.0, 0.343], ["H", 0.1667, 0.1667, 0.343], ["H", 0.3333, 0.5, 0.343], ["H", 0.5, 0.8333, 0.343], ["H", 0.6667, 0.6667, 0.343], ["H", 0.6667, 0.1667, 0.343], ["H", 0.8333, 0.5, 0.343], ["H", 0.0, 0.8333, 0.343], ["H", 1.0, 0.3333, 0.343], ["Ga", 0.9886, 0.4884, 0.0019], ["Ga", 0.1771, 0.8341, 0.002], ["Ga", 0.0087, 0.0038, 0.9976], ["Ga", 0.1692, 0.3419, 0.0017], ["Ga", 0.3334, 0.6762, 0.0045], ["Ga", 0.3282, 0.1599, 0.0024], ["Ga", 0.4978, 0.4991, 0.0002], ["Ga", 0.6669, 0.8379, 0.9988], ["Ga", 0.4991, 0.0145, 0.9964], ["Ga", 0.6547, 0.3089, 0.9977], ["Ga", 0.8347, 0.6604, 0.9973], ["Ga", 0.8377, 0.1664, 0.0005], ["N", 0.1566, 0.6559, 0.0147], ["N", 0.335, 0.0007, 0.0164], ["N", 0.1672, 0.1728, 0.0143], ["N", 0.3401, 0.5096, 0.0146], ["N", 0.5013, 0.8424, 0.0131], ["N", 0.4994, 0.3335, 0.0128], ["N", 0.6679, 0.6674, 0.011], ["N", 0.8396, 0.9988, 0.0125], ["N", 0.6727, 0.1611, 0.0155], ["N", 0.8216, 0.4878, 0.0134], ["N", 0.0042, 0.8321, 0.0119], ["N", 0.0027, 0.3333, 0.0153], ["Ga", 0.1643, 0.6649, 0.0566], ["Ga", 0.3349, 0.0003, 0.0567], ["Ga", 0.1661, 0.1668, 0.0557], ["Ga", 0.3345, 0.5007, 0.0564], ["Ga", 0.5018, 0.8372, 0.0552], ["Ga", 0.5012, 0.3336, 0.0552], ["Ga", 0.6674, 0.6671, 0.0544], ["Ga", 0.8349, 0.0004, 0.0547], ["Ga", 0.6672, 0.166, 0.0559], ["Ga", 0.8304, 0.4976, 0.055], ["Ga", 0.0004, 0.8335, 0.0545], ["Ga", 0.9997, 0.333, 0.0563], ["N", 0.0, 0.5, 0.0694], ["N", 0.1667, 0.8333, 0.0694], ["N", 0.0, 0.0, 0.0694], ["N", 0.1667, 0.3333, 0.0694], ["N", 0.3333, 0.6667, 0.0694], ["N", 0.3333, 0.1667, 0.0694], ["N", 0.5, 0.5, 0.0694], ["N", 0.6667, 0.8333, 0.0694], ["N", 0.5, 0.0, 0.0694], ["N", 0.6667, 0.3333, 0.0694], ["N", 0.8333, 0.6667, 0.0694], ["N", 0.8333, 0.1667, 0.0694], ["Ga", 0.0, 0.5, 0.1113], ["Ga", 0.1667, 0.8333, 0.1113], ["Ga", 0.0, 0.0, 0.1113], ["Ga", 0.1667, 0.3333, 0.1113], ["Ga", 0.3333, 0.6667, 0.1113], ["Ga", 0.3333, 0.1667, 0.1113], ["Ga", 0.5, 0.5, 0.1113], ["Ga", 0.6667, 0.8333, 0.1113], ["Ga", 0.5, 0.0, 0.1113], ["Ga", 0.6667, 0.3333, 0.1113], ["Ga", 0.8333, 0.6667, 0.1113], ["Ga", 0.8333, 0.1667, 0.1113], ["N", 0.1667, 0.6667, 0.125], ["N", 0.3333, 1.0, 0.125], ["N", 0.1667, 0.1667, 0.125], ["N", 0.3333, 0.5, 0.125], ["N", 0.5, 0.8333, 0.125], ["N", 0.5, 0.3333, 0.125], ["N", 0.6667, 0.6667, 0.125], ["N", 0.8333, 1.0, 0.125], ["N", 0.6667, 0.1667, 0.125], ["N", 0.8333, 0.5, 0.125], ["N", 0.0, 0.8333, 0.125], ["N", 1.0, 0.3333, 0.125], ["Ga", 0.1667, 0.6667, 0.167], ["Ga", 0.3333, 1.0, 0.167], ["Ga", 0.1667, 0.1667, 0.167], ["Ga", 0.3333, 0.5, 0.167], ["Ga", 0.5, 0.8333, 0.167], ["Ga", 0.5, 0.3333, 0.167], ["Ga", 0.6667, 0.6667, 0.167], ["Ga", 0.8333, 1.0, 0.167], ["Ga", 0.6667, 0.1667, 0.167], ["Ga", 0.8333, 0.5, 0.167], ["Ga", 0.0, 0.8333, 0.167], ["Ga", 1.0, 0.3333, 0.167], ["N", 0.0, 0.5, 0.1807], ["N", 0.1667, 0.8333, 0.1807], ["N", 0.0, 0.0, 0.1807], ["N", 0.1667, 0.3333, 0.1807], ["N", 0.3333, 0.6667, 0.1807], ["N", 0.3333, 0.1667, 0.1807], ["N", 0.5, 0.5, 0.1807], ["N", 0.6667, 0.8333, 0.1807], ["N", 0.5, 0.0, 0.1807], ["N", 0.6667, 0.3333, 0.1807], ["N", 0.8333, 0.6667, 0.1807], ["N", 0.8333, 0.1667, 0.1807], ["Ga", 0.0, 0.5, 0.2226], ["Ga", 0.1667, 0.8333, 0.2226], ["Ga", 0.0, 0.0, 0.2226], ["Ga", 0.1667, 0.3333, 0.2226], ["Ga", 0.3333, 0.6667, 0.2226], ["Ga", 0.3333, 0.1667, 0.2226], ["Ga", 0.5, 0.5, 0.2226], ["Ga", 0.6667, 0.8333, 0.2226], ["Ga", 0.5, 0.0, 0.2226], ["Ga", 0.6667, 0.3333, 0.2226], ["Ga", 0.8333, 0.6667, 0.2226], ["Ga", 0.8333, 0.1667, 0.2226], ["N", 0.1667, 0.6667, 0.2363], ["N", 0.3333, 1.0, 0.2363], ["N", 0.1667, 0.1667, 0.2363], ["N", 0.3333, 0.5, 0.2363], ["N", 0.5, 0.8333, 0.2363], ["N", 0.5, 0.3333, 0.2363], ["N", 0.6667, 0.6667, 0.2363], ["N", 0.8333, 1.0, 0.2363], ["N", 0.6667, 0.1667, 0.2363], ["N", 0.8333, 0.5, 0.2363], ["N", 0.0, 0.8333, 0.2363], ["N", 1.0, 0.3333, 0.2363], ["H", 0.3333, 1.0, 0.2582], ["H", 0.1667, 0.1667, 0.2582], ["H", 0.3333, 0.5, 0.2582], ["H", 0.5, 0.8333, 0.2582], ["H", 0.6667, 0.6667, 0.2582], ["H", 0.6667, 0.1667, 0.2582], ["H", 0.8333, 0.5, 0.2582], ["H", 0.0, 0.8333, 0.2582], ["H", 1.0, 0.3333, 0.2582], ["O", 0.7798, 0.3624, 0.8777], ["O", 0.2965, 0.8269, 0.9723], ["N", 0.4011, 0.984, 0.7249], ["B", 0.164, 0.2701, 0.8441], ["B", 0.7786, 0.7528, 0.6547], ["O", 0.5698, 0.0491, 0.8332], ["B", 0.3605, 0.9666, 0.6956], ["N", 0.1811, 0.7881, 0.7779], ["O", 0.675, 0.5381, 0.7905], ["B", 0.4021, 0.4229, 0.6675], ["O", 0.0513, 0.1101, 0.7488], ["O", 0.0226, 0.2387, 0.678], ["O", 0.9125, 0.3402, 0.7652], ["N", 0.7395, 0.3518, 0.7456], ["O", 0.8416, 0.049, 0.7233], ["O", 0.3298, 0.433, 0.689], ["O", 0.4839, 0.1547, 0.8838], ["B", 0.2484, 0.9837, 0.6518], ["B", 0.7383, 0.3882, 0.8522], ["B", 0.1523, 0.4671, 0.865], ["B", 0.3747, 0.4958, 0.8503], ["B", 0.4559, 0.8042, 0.6905], ["O", 0.7071, 0.4949, 0.8492], ["O", 0.0256, 0.9831, 0.9053], ["O", 0.3095, 0.3547, 0.8434], ["O", 0.843, 0.0335, 0.7742], ["B", 0.3274, 0.1662, 0.6636], ["O", 0.8662, 0.2077, 0.9626], ["B", 0.5849, 0.4843, 0.8594], ["B", 0.5217, 0.9055, 0.8196], ["B", 0.8839, 0.4449, 0.756], ["B", 0.1184, 0.9435, 0.8924], ["O", 0.9471, 0.4564, 0.9613], ["B", 0.6998, 0.6478, 0.8035], ["N", 0.5523, 0.1621, 0.9657], ["B", 0.3776, 0.72, 0.8556], ["B", 0.9693, 0.9832, 0.935], ["Y", 0.9346, 0.9013, 0.8337], ["Y", 0.4466, 0.3735, 0.7896], ["B", 0.8774, 0.3935, 0.6553], ["B", 0.1012, 0.8513, 0.787], ["O", 0.2208, 0.8553, 0.6402], ["Y", 0.131, 0.7088, 0.8926], ["B", 0.4563, 0.1968, 0.9518], ["B", 0.531, 0.4332, 0.9352], ["B", 0.1103, 0.6398, 0.7726], ["O", 0.1751, 0.3352, 0.6384], ["B", 0.9102, 0.065, 0.7477], ["O", 0.7361, 0.3114, 0.644], ["O", 0.6328, 0.954, 0.917], ["O", 0.5222, 0.8551, 0.7159], ["O", 0.3171, 0.7775, 0.9236], ["B", 0.8403, 0.4099, 0.9035], ["O", 0.0923, 0.3273, 0.8569], ["O", 0.2211, 0.193, 0.7854], ["B", 0.8885, 0.3203, 0.9478], ["B", 0.4459, 0.8894, 0.734], ["O", 0.6794, 0.0903, 0.6664], ["O", 0.5429, 0.7032, 0.7608], ["O", 0.097, 0.6877, 0.9429], ["B", 0.1604, 0.0957, 0.8089], ["B", 0.9507, 0.5813, 0.9462], ["O", 0.3741, 0.8633, 0.8109], ["O", 0.308, 0.6957, 0.6383], ["O", 0.486, 0.5367, 0.6477], ["O", 0.3231, 0.8035, 0.8657], ["N", 0.2999, 0.5656, 0.8583], ["O", 0.4153, 0.8272, 0.7607], ["N", 0.059, 0.0396, 0.958], ["B", 0.2964, 0.7915, 0.6531], ["B", 0.5452, 0.6845, 0.6556], ["O", 0.3824, 0.0199, 0.775], ["O", 0.0749, 0.509, 0.8797], ["O", 0.7206, 0.2991, 0.8301], ["O", 0.6869, 0.1232, 0.7694], ["O", 0.8239, 0.9005, 0.8718], ["B", 0.6407, 0.1612, 0.6502], ["O", 0.979, 0.4866, 0.6386], ["O", 0.9624, 0.7912, 0.7778], ["O", 0.4158, 0.3068, 0.6647], ["B", 0.7736, 0.253, 0.7603], ["N", 0.5059, 0.2979, 0.9271], ["O", 0.1379, 0.4618, 0.7024], ["N", 0.9478, 0.1096, 0.6336], ["N", 0.8649, 0.7015, 0.7305], ["O", 0.6373, 0.8592, 0.9618], ["Y", 0.4769, 0.997, 0.9141], ["O", 0.9083, 0.3681, 0.6822], ["B", 0.2198, 0.4685, 0.7795], ["N", 0.7128, 0.7531, 0.8197], ["O", 0.2067, 0.4075, 0.9642], ["B", 0.1402, 0.2187, 0.7659], ["B", 0.5891, 0.1818, 0.8265], ["B", 0.8429, 0.7484, 0.7072], ["B", 0.7815, 0.5788, 0.9333], ["B", 0.5858, 0.7116, 0.8369], ["N", 0.9693, 0.5866, 0.7607], ["O", 0.4823, 0.7102, 0.6771], ["N", 0.8743, 0.5432, 0.9168], ["N", 0.8127, 0.799, 0.6833], ["O", 0.5127, 0.3865, 0.8804], ["N", 0.1461, 0.9597, 0.8082], ["N", 0.5099, 0.787, 0.8403], ["O", 0.229, 0.2545, 0.932], ["B", 0.2865, 0.3705, 0.9493], ["B", 0.9254, 0.691, 0.7556], ["O", 0.8551, 0.313, 0.9197], ["N", 0.6717, 0.7894, 0.6421], ["N", 0.5251, 0.5676, 0.8491], ["Y", 0.8116, 0.009, 0.6795], ["N", 0.4663, 0.2251, 0.7459], ["B", 0.2734, 0.4889, 0.7072], ["B", 0.2397, 0.7616, 0.9468], ["Y", 0.3278, 0.9951, 0.8423], ["N", 0.1066, 0.1323, 0.8329], ["N", 0.2402, 0.095, 0.6381], ["O", 0.1496, 0.3444, 0.763], ["N", 0.6057, 0.9052, 0.7938], ["O", 0.5213, 0.1087, 0.6341], ["B", 0.0552, 0.2294, 0.6491], ["B", 0.5033, 0.2749, 0.8957], ["B", 0.2025, 0.1402, 0.9495], ["O", 0.2347, 0.9616, 0.9046], ["O", 0.8306, 0.6835, 0.6398], ["B", 0.8695, 0.9276, 0.8974], ["O", 0.3481, 0.577, 0.7286], ["O", 0.0712, 0.8626, 0.8679], ["O", 0.4724, 0.4699, 0.7474], ["N", 0.3604, 0.8473, 0.6801], ["B", 0.6006, 0.304, 0.7435], ["O", 0.333, 0.4925, 0.7941], ["B", 0.6963, 0.9128, 0.9358], ["B", 0.0279, 0.3615, 0.6881], ["B", 0.717, 0.0228, 0.78], ["O", 0.6473, 0.5552, 0.9288], ["B", 0.4563, 0.5791, 0.7454], ["N", 0.3173, 0.1388, 0.9626], ["B", 0.4107, 0.0778, 0.7489], ["B", 0.5254, 0.8019, 0.773], ["N", 0.8571, 0.6311, 0.9592], ["N", 0.8287, 0.9241, 0.9267], ["B", 0.3332, 0.8775, 0.7829], ["N", 0.3093, 0.0418, 0.6791], ["O", 0.4766, 0.199, 0.8211], ["O", 0.4362, 0.4469, 0.9551], ["O", 0.1708, 0.5614, 0.7782]]}, "definitions": "The barrier for holes is the channel's valence edge less the insulator's, and that for electrons is the insulator's conduction edge less the channel's. By our own rule, the glass's valence edge passes over one filled level for every 20 anions, which in oxides usually puts it 0.2 to 0.7 eV under the highest, and with nitrogen can put it further. Its conduction edge passes over up to as many empty levels that are spread over fewer than ten atoms.", "run_times": ["r²SCAN and HSE06 on the channel's crystal (4 atoms): 11 s on 16 vCPUs (Intel Xeon).", "melt, quench and vibrations of the glass with PET-MAD, 6 runs (136 atoms): 2,813 to 3,064 s each on 4 vCPUs (AMD EPYC).", "r²SCAN relaxation of the glass in the DFT code, 6 runs (136 atoms): 104 to 662 s each on 16 vCPUs (AMD EPYC, Intel Xeon).", "levels of the glass in the DFT code, once with HSE06 and twice with dielectric-dependent PBE0, 6 runs (136 atoms): 250 to 452 s each on 16 vCPUs (AMD EPYC, Intel Xeon).", "melt and quench of the insulator on the channel with PET-MAD, 10 runs (314 atoms): 1,206 to 2,616 s each on 16 vCPUs (AMD EPYC, Intel Xeon).", "r²SCAN relaxation of the stack in the DFT code, 10 runs (404 atoms): 323 to 1,519 s each on 16 vCPUs (AMD EPYC, Intel Xeon)."]}